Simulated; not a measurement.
{"formula": "MnO2", "space_group": "R-3m", "property": "refractive index and optical absorption", "method": {"name": "r²SCAN+U+rVV10 by independent particles, moved to HSE06's gap, without excitons, local fields, phonons or spin–orbit coupling", "program": "dft", "known_error": "We have no test on magnets, and in our tests on 54 other crystals with direct gaps over 1.2 eV, it missed the refractive index measured below the gap by 3% on average."}, "notes": ["In a magnet one shift for all transitions is crude, and those within an ion's own shell, which colour many such crystals, are missing. Local fields would lower the index and the absorption most for light polarised perpendicular to its layers. In our tests on four layered semiconductors, that index less the one within the layers was 0.2 to 0.6 too high, so a large birefringence may be half the real one, and a small one many times too small or of the wrong sign.", "The onsets share the error of HSE06's gap. In our tests on 44 magnetic insulators of 3d metals, HSE06 missed the measured gap, mostly an edge of absorption, by 0.7 eV on average, and was usually too wide.", "Coordinates of k are in the reciprocal axes of the conventional cell.", "The remaining notes are on the crystal's structure and ground state.", "In our tests on oxides, the gap in r²SCAN with a U missed measured ones by 0.5 eV on average, and was about as often too wide as too narrow.", "r²SCAN+U+rVV10 can choose the wrong magnetic order, or give one to a crystal that really has none."], "caution": "The crystal's structure or ground state is in some doubt; see the notes after the results.", "structure": {"cell": {"a": 2.863, "c": 26.515}, "sites": [["Mn", "6c", 0, 0, 0.0835], ["O", "6c", 0, 0, 0.2142], ["O", "6c", 0, 0, 0.3811]], "relaxed_in": "r²SCAN+U+rVV10 (U = 1.7 eV on Mn)", "starting_structure": "a calculated one from the Open Quantum Materials Database"}, "values": {"refractive_index_at_long_wavelengths": 2.48, "electronic_permittivity": 6.15, "refractive_index_at_589_nm": 2.63, "refractive_index_at_589_nm_by_polarisation": {"across c": 2.81, "along c": 2.23}, "birefringence_at_long_wavelengths": 0.51, "birefringence_at_589_nm": 0.583, "abbe_number": 13, "onset_of_direct_absorption_at_1_per_μm_eV": 3.48, "onset_above_band_gap_eV": 0.18, "onset_of_direct_absorption_at_10_per_μm_eV": 3.79, "direct_absorption_at_589_nm_per_μm": 0, "efficiency_of_an_ideal_solar_cell_0.5_μm_thick_by_direct_absorption_percent": 1.3}, "measured": ["Measured on MnO2 (phase not stated): refractive index 2.25 (at 589 nm).", "Measured on MnO2 (phase not stated): refractive index 2.4.", "Measured on MnO2 (pyrolusite, P42/mnm): refractive index 2.4 (at 589 nm)."], "ground_state": {"method": "r²SCAN+U+rVV10", "program": "dft", "energy_above_hull_meV_per_atom": 73, "magnetic_order": "ferromagnetic", "kind_of_order_is_decided_in_this_method": false}, "notes_on_the_results": {"notes": ["Every transition is moved up by 1.17 eV, which makes the least direct gap 3.47 eV, as in HSE06. The band gap in HSE06 is 3.29 eV, and without phonons nothing is absorbed between the two.", "The transition across r²SCAN+U+rVV10's least direct gap, at a point near k = (0, 0.27, 1.39), is weak: its Kane energy 2|p|²/m is 0.57 eV, as a mean over polarisations (0.32 across c and 1.1 along c). The first transition at that point whose mean Kane energy is 1 eV or more lies 0.69 eV higher.", "The polarisations' onsets lie close together: their spread, from where one reaches 1 per μm to where all do, is 0.02 eV.", "Up to 10 eV, the mean ε₂, smoothed by 0.1 eV, has peaks of 11 at 4.6 eV, 12 at 5.3 eV, 9.3 at 6.4 eV and 6.3 at 7.6 eV.", "The remaining notes are on the crystal's structure and ground state.", "The crystal's relaxation began in space group P-1 with 6 atoms in the primitive cell, and ended within 0.03 Å of the higher symmetry of space group R-3m.", "The crystal lies 73 meV per atom above another structure of this formula, a measured one (COD 1514234) in space group P4_2/mnm.", "The magnetic order is undecided, since the lowest states are too close to rank with confidence.", "The gap depends on the order: in r²SCAN+U+rVV10 and on the same k-points, another state, with opposed spins and no net moment, has a gap that is 0.14 eV wider."]}, "run_times": {"this_property": ["HSE06 single point with band energies, 2 runs (6 atoms, 112 k-points, spin-polarised): 12 s (bands at 1 k-point) and 16 s (bands at 10 k-points) on 16 vCPUs (Intel Xeon).", "r²SCAN+U+rVV10 single point with independent-particle optics (6 atoms, 728 k-points, 364-point k-mesh for the optics, 56 bands, k·p interpolation between the k-points, spin-polarised): 30 s on 16 vCPUs (Intel Xeon).", "r²SCAN+U+rVV10 single point with independent-particle optics (6 atoms, 728 k-points, 1 k-point for the optics, 19 empty bands, spin-polarised): 23 s on 16 vCPUs (AMD EPYC).", "Together these used 22 vCPU-minutes."]}}